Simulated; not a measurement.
{"material": "amorphous Si₆₉Al₁₇Ta₁₄ oxynitride with 33% N", "family": "silicate, aluminate and oxynitride glasses", "design": {"Al": 17, "Mg": 0, "Sr": 0, "La": 0, "Y": 0, "Sc": 0, "Ta": 14, "Ti": 0, "nitrogen": 33}, "nominal_atomic_percent": {"Si": 25.52, "Al": 6.29, "Ta": 5.18, "O": 42.22, "N": 20.8}, "method": "A learned potential (a NEP fitted to r²SCAN) cooled 16 melts of about 402 atoms from 3975 K at 7 K/ps in LAMMPS. Anions were kept from pairing in the melts, and any percentage of N in the name is of the anions. The densities and neighbours are the potential's, at 300 K, over the 16 that stayed amorphous. The mean coordination counts the anions around a cation, which lie within 2.4 Å of Al, 2.1 Å of Si and 2.6 Å of Ta, or 0.1 Å more for nitrogen. The neighbours are counted in the same way. The rest are means over small cells, which the potential quenched faster. r²SCAN in the DFT code relaxed the atoms without spin, in a cell whose volume the potential had set, and HSE06 was run on the result. A gap lies between a cell's highest filled and lowest empty levels at Γ, so tail and defect states count. The formation energy is from the elements' crystals and O₂ and N₂ molecules, with no correction. The quench is many orders of magnitude faster than any real melt's, and the glass has no hydrogen or pores, so a deposited film may be denser or lighter. This composition may crystallise, unmix or lose nitrogen when it is really melted.", "check_against_measurements": {"summary": "This method's density was compared with 56 measurements on bulk silicate, aluminate and oxynitride glasses, of which 23 were new after the potential's last refit. It was 4% low on average and 11% low at worst, in the only glass with Ta, and a change between two glasses was off by 3.7% (root mean square). Only one glass had Ti, and every one with nitrogen also had Mg, Sr, Sc, Y or La. The number density is the same quantity over the known mean mass, so it has the same errors. No deposited film was compared, and nor was any gap, formation energy or coordination number.", "properties": {"density": {"bar": "met", "least_change_taken_as_resolved": "8%"}, "number density": {"bar": "met", "least_change_taken_as_resolved": "8%"}}}, "density_g_per_cm3": {"mean": 3.511, "standard_error": 0.015}, "atoms_per_nm3": {"mean": 75.775, "standard_error": 0.361}, "mean_coordination": {"mean": 4.169, "standard_error": 0.008}, "formation_energy_ev_per_atom": {"mean": -2.222, "standard_error": 0.009}, "r2scan_gap_ev": {"mean": 2.684, "standard_error": 0.14}, "hse06_gap_ev": {"mean": 3.643, "standard_error": 0.141}, "each_glass_density_g_per_cm3": [3.431, 3.518, 3.626, 3.625, 3.559, 3.519, 3.562, 3.503, 3.427, 3.472, 3.486, 3.529, 3.497, 3.451, 3.438, 3.535], "neighbours": {"Al": {"O": {"number": 2.738, "distance_angstrom": 1.804}, "N": {"number": 1.381, "distance_angstrom": 1.894}}, "Si": {"O": {"number": 2.345, "distance_angstrom": 1.64}, "N": {"number": 1.656, "distance_angstrom": 1.733}}, "Ta": {"O": {"number": 2.847, "distance_angstrom": 2.005}, "N": {"number": 2.21, "distance_angstrom": 2.02}}}, "small_cells": {"asked": 6, "relaxed": 6, "with_hse06": 6, "whose_relaxation_ended_early": 0, "with_crystalline_order": 0}, "run_times": ["a learned potential's quench at 7 K/ps in LAMMPS, 4 melts to a run, 4 runs (400 to 403 atoms): 4,196 to 5,035 s each on 4 vCPUs (AMD EPYC).", "a learned potential's quench of 6 small cells in LAMMPS (81 atoms): 268 s on 4 vCPUs (AMD EPYC).", "r²SCAN relaxation, 6 runs (79 to 81 atoms): 25 to 74 s each on 16 vCPUs (AMD EPYC, Intel Xeon).", "r²SCAN single point, 6 runs (79 to 81 atoms): 6 to 22 s each on 16 vCPUs (AMD EPYC, Intel Xeon).", "HSE06 single point, 6 runs (79 to 81 atoms): 12 to 32 s each on 16 vCPUs (AMD EPYC, Intel Xeon)."]}